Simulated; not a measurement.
{"formula": "Fe3CoP2", "space_group": "Pmc2_1", "property": "magnetocrystalline anisotropy and orbital moments", "method": {"name": "r²SCAN with spin–orbit coupling, in the projected form, by second variation, summed by tetrahedra, without the spins' canting", "program": "dft", "known_error": "On 20 ferromagnetic metals in our tests, given their measured structures and orders, it had the measured easy direction for 16 and the anisotropy constant within a factor of two for 10, but another order can reverse its sign. r²SCAN has no unique form for spins that can tilt. On 60 random magnets with small cells, in the DFT code but with smearing, older PAW data and coarser k-meshes, the spin–orbit part in its multicollinear form, which we trust less, differed from the projected form's by a median of 21%, and had the other sign for 6."}, "notes": ["The anisotropy field is 2K/M, the magnetic hardness is √(K/μ₀M²), and the bound on the energy product is for a coercivity as large as that field.", "The anisotropy is for 0 K, and includes the dipolar energy. We haven't tested the orbital moments against measurements.", "An element's sites are numbered as they come in the structure.", "The remaining notes are on the crystal's structure and ground state.", "r²SCAN puts the magnetic metals Cr, Fe and Co too low in energy beside many of their compounds, so one that has been made can seem unstable, most of all where that element is among its competing phases.", "r²SCAN can give a metal moments that are too large, or that the real one lacks, and can choose the wrong order."], "values": {"anisotropy_constant_MJ_per_m3": 1.04, "anisotropy_energy_meV_per_magnetic_atom": 0.14, "easy_axis": "a", "hard_axis": "c", "direction_is_clear_of_the_k_point_error": true, "anisotropy_field_T": 2.9, "magnetic_hardness_parameter": 1.27, "bound_on_the_energy_product_kJ_per_m3": 162, "spin_magnetisation_T": 0.9, "orbital_moments_μB": {"spins along a": {"Fe1": 0.058, "Fe2": 0.002, "Fe3": 0.018, "Co": 0.058}, "spins along b": {"Fe1": 0.045, "Fe2": 0.003, "Fe3": 0.011, "Co": 0.051}}}, "structure": {"cell": {"a": 3.459, "b": 6.46, "c": 5.877}, "sites": [["Fe", "2a", 0, 0.085, 0], ["Fe", "2a", 0, 0.3149, 0.3784], ["Fe", "2b", 0.5, 0.1855, 0.6724], ["Co", "2b", 0.5, 0.4083, 0.0505], ["P", "2a", 0, 0.3816, 0.7448], ["P", "2b", 0.5, 0.1309, 0.2951]], "relaxed_in": "r²SCAN", "starting_structure": "a guess, made by putting other elements into another crystal's structure, and relaxing or resizing it with learned potentials"}, "ground_state": {"method": "r²SCAN", "program": "dft", "energy_above_hull_meV_per_atom": 75, "magnetic_order": "ferromagnetic"}, "notes_on_the_results": {"notes": ["Spin–orbit coupling is added to the collinear state by second variation. In r²SCAN the spin moments within atomic spheres are Fe1 2.77, Fe2 0.47, Fe3 0.80, Co 1.35 μB. The magnetic atoms are taken to be those of Fe1, Fe3 and Co.", "The easiest direction is a. Spins along b cost 0.142 meV per magnetic atom more, and along c, the hardest, 0.176. The barrier between the first two is K = 1.04 MJ/m³, to within about 0.08 from the k-points and how they are summed.", "In meV per magnetic atom, the energy along b less that along a is made of +0.119 from spin–orbit coupling in second variation with smearing, +0.021 from removing the smearing and +0.003 from the dipolar fields between the atoms (without a sample's shape). Half the change in each element's spin–orbit energy is Fe +0.057, Co +0.057, P −0.001. That splits what two elements cause together equally between them, and would add up to the first part if second order were exact.", "Orbital moments are means over a site's atoms, projected on orthogonalised (Löwdin) atomic orbitals, in second variation, and positive where parallel to the atom's spin.", "The dipolar part is summed over the spin density of the run without spin–orbit coupling. It leaves out each atom's field on itself, taking an atom to be all the points that lie nearest to it.", "In its projected form, r²SCAN sees the spin density only along the direction that is being tested, so a tilt of the spins away from that direction has no exchange field. Symmetry lets the spins cant when they lie along some of these directions. The projected form leaves out the energy of that canting, which can exceed the whole anisotropy, and reverse its sign.", "The finest k-mesh has 10,206 points. The directions' energies are summed on it by tetrahedra, which have no smearing but converge more slowly with the k-mesh. The density, the spin and orbital moments and the elements' shares have a Gaussian smearing of 0.1 eV. The PAW data and the cutoff, of 561 eV, are the defaults of the DFT code.", "The remaining notes are on the crystal's structure and ground state.", "Another structure of this formula, one from our own calculations in space group Pmc2_1 too but with its atoms arranged differently, lies 72 meV per atom below the crystal."]}, "run_times": {"this_property": ["r²SCAN single point (12 atoms, 378 k-points, spin-polarised): 35 s on 8 vCPUs (Intel Xeon).", "NumPy and SciPy, dipolar sum over the spin density: 6 s on 8 vCPUs (Intel Xeon).", "r²SCAN single point with force-theorem magnetic anisotropy, continued from the converged state, 2 runs (12 atoms, 378 k-points, spin-polarised): 5.2 min (3,024-point k-mesh for the non-self-consistent bands) and 13 min (10,206-point k-mesh for the non-self-consistent bands) on 8 vCPUs (Intel Xeon).", "Together these used 2.5 vCPU-hours."]}}